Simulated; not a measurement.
{"formula": "Cu3P4S3I3", "space_group": "Pnma", "property": "electric field gradients and quadrupole couplings", "method": {"name": "r²SCAN+rVV10", "program": "dft", "known_error": "In our tests on 74 crystals, 83 quadrupole couplings of various elements lay typically 10% from the measured ones, and within 25% four times in five, though small ones can be far off."}, "notes": ["The gradients are for atoms at rest. Vzz is the tensor's principal value of largest size. A coupling is the size of eQVzz/h, for the isotope's tabulated quadrupole moment Q (Stone, IAEA, INDC(NDS)-0833, 2021). A site's number counts its element's sites in the structure's order.", "Spin–orbit coupling is left out, which can move the gradients at and beside I. In our tests it moved some heavy elements' by next to nothing, and Bi's in Bi₂Se₃ by over half.", "The remaining notes are on the crystal's structure and ground state.", "r²SCAN binds monovalent Cu in halides too weakly against divalent Cu and the metal, by 0.3 to 0.5 eV for each Cu atom in our tests against measurement. So it makes the real CuCl, CuBr and CuI unstable, and halides with less Cu too stable.", "r²SCAN+rVV10 puts Cu's and Ag's filled d levels too high, so such a compound's gap is typically 0.6 to 1.1 eV too narrow, and can close."], "caution": "Some of these results are doubtful; see the notes after them.", "values": {"sites": {"Cu1": {"Vzz_1e21_V_per_m2": 0.71, "asymmetry": 0.85, "Vzz_axis": "along b", "isotope": "63Cu", "quadrupole_coupling_size_MHz": 3.8, "highest_NQR_line_MHz": 2.11}, "Cu2": {"Vzz_1e21_V_per_m2": 0.96, "asymmetry": 0.56, "Vzz_axis": "at 85° to its shortest bond (to P)", "isotope": "63Cu", "quadrupole_coupling_size_MHz": 5.11, "highest_NQR_line_MHz": 2.69}, "P1": {"Vzz_1e21_V_per_m2": -10.4, "asymmetry": 0.0}, "P2": {"Vzz_1e21_V_per_m2": 7.12, "asymmetry": 0.97}, "P3": {"Vzz_1e21_V_per_m2": 7.86, "asymmetry": 0.75}, "S1": {"Vzz_1e21_V_per_m2": -20.4, "asymmetry": 0.78, "isotope": "33S", "quadrupole_coupling_size_MHz": 34.3, "highest_NQR_line_MHz": 18.8}, "S2": {"Vzz_1e21_V_per_m2": -19.3, "asymmetry": 0.79, "isotope": "33S", "quadrupole_coupling_size_MHz": 32.4, "highest_NQR_line_MHz": 17.8}, "I1": {"Vzz_1e21_V_per_m2": -32.0, "asymmetry": 0.34, "isotope": "127I", "quadrupole_coupling_size_MHz": 532, "highest_NQR_line_MHz": 156}, "I2": {"Vzz_1e21_V_per_m2": -27.1, "asymmetry": 0.01, "isotope": "127I", "quadrupole_coupling_size_MHz": 450, "highest_NQR_line_MHz": 135}}}, "structure": {"cell": {"a": 19.151, "b": 10.015, "c": 6.95}, "sites": [["Cu", "4c", 0.1317, 0.25, 0.0291], ["Cu", "8d", 0.1814, 0.0153, 0.5354], ["P", "4c", 0.023, 0.25, 0.1174], ["P", "4c", 0.3531, 0.25, 0.4201], ["P", "8d", 0.1123, 0.6364, 0.6586], ["S", "4c", 0.443, 0.25, 0.5922], ["S", "8d", 0.0077, 0.5872, 0.71], ["I", "4c", 0.1398, 0.25, 0.6575], ["I", "8d", 0.193, 0.0377, 0.1646]], "relaxed_in": "r²SCAN+rVV10", "starting_structure": "a calculated one from the Materials Project"}, "ground_state": {"method": "r²SCAN+rVV10", "program": "dft", "energy_above_hull_meV_per_atom": 16, "magnetic_order": "none"}, "notes_on_the_results": {"notes": ["By Löwdin's projections, Cu1's d orbitals hold 9.82 electrons, and dxy + dx²−y² − (dxz + dyz)/2 − dz² is −0.03, with z along the axis of Vzz; Cu2's d orbitals hold 9.82 electrons, and dxy + dx²−y² − (dxz + dyz)/2 − dz² is −0.02, with z along the axis of Vzz. These counts move charge from anions to cations, so they compare only between sites with like neighbours, and to about 0.03 electron. A positive imbalance makes Vzz more positive, but uneven p orbitals, which aren't counted, often outweigh it.", "Where the asymmetry is near 1, Vzz's sign and axis say little."]}, "run_times": {"this_property": ["r²SCAN+rVV10 single point with electric field gradients (52 atoms, 36 k-points): 93 s on 16 vCPUs (Intel Xeon).", "r²SCAN+rVV10 single point (52 atoms, 36 k-points): 90 s on 16 vCPUs (Intel Xeon).", "Together these used 49 vCPU-minutes."]}}